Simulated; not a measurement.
{"film": "amorphous InGaZnO₄ of low density (5.24 g/cm³)", "defect": "one added F", "series": "Added F atoms in amorphous InGaZnO₄ of low density (5.24 g/cm³), from site to site", "method": "Plane-wave PAW DFT in our DFT code, at the one k-point (¼, ¼, ¼) and at the film's own fixed lattice. r²SCAN found the structures, with the middle of a smooth cutoff at 330 eV in the searches and then at 540 eV. HSE06, DD-PBE0 and HISS are single points at those structures, at 510 eV. DD-PBE0 has 1/ε∞ = 0.307 of exact exchange, by the film's calculated ε∞, and HISS is a double range-separated hybrid. An even number of electrons was relaxed without spin, and then tested for a lower magnetic state in r²SCAN, but not in the hybrids. \"HSE06, relaxed\" is no single point, but has each structure converged again in HSE06. At each charge DFT relaxed starting structures about the site. Where a first round of those gave a form of the wanted sort, with an even number of electrons, a learned potential proposed more. The lowest form of that sort was taken, which needn't be the lowest in the cell. Where hops were searched, it then settled, step by step, into any lower minimum that it reaches with its charge kept, either over less than 0.2 eV or, if that minimum is no hop away, by a way no higher than its lowest hop. The film wasn't annealed about it. Only the ion F⁻ was searched, between the film's atoms or in the place of an O that it pushes out. The first starts lay within about 3.5 Å of the chosen O, and were followed wherever they relaxed to. A formation energy has the Fermi level at the same method's conduction edge, counts F from ½F₂ at rest, and has Kumagai and Oba's correction for a charge's images. The edges are from a 2×2×2 mesh through Γ. Electrons that spread over more than a quarter of the atoms are the band's, and give no value. Atoms' charges and spins, lengths and harmonic wavenumbers are r²SCAN's, the last with all but the defect's own atoms held. A free energy adds the ideal gases, those atoms' modes and an O₂'s spin states, less the chosen O's three modes for each O of the film that those atoms include or replace, and no other change in the film's vibrations or edges. To see whether the glass itself had relaxed, each of r²SCAN's forms was undone and relaxed, which can miss a gain. A form one hop away wasn't, and may include one. It's the end of a hop that was recorded, and others may end lower. In, Ga and Zn count as bonded to O, F or N within 2.65, 2.35 and 2.5 Å, and to Cl within 0.35 more. Two anions are bonded within 2.1 Å, or 2.3 with Cl. A metal's count of O leaves out an added O₂. Its bond to O is broken or made if it passes that length by 0.15 Å on both sides. Coordinates are in Å from the middle of the defect's anions, or from the O that has most of a lone hole, as are a form's distances to the chosen site and to other forms. The film's change leaves out any atom that is added or taken out, with its bonds.", "film's_making": "The film is modelled by 8 cubic, periodic and stoichiometric cells of 168 atoms, with no surface and no hydrogen of their own. A learned potential cooled each from a melt, at 10 K/ps from 1,900 to 700 K, in a swollen box that it then released, which left it less dense, with wider voids. r²SCAN relaxed the cells to zero pressure, though a cube keeps a shear stress of about 1 GPa, and aged them: it put a vacancy (neutral, and +2) or a proton at each O, or a hydride beside each metal atom, relaxed, undid that and relaxed again, and kept any form that was over 0.04 eV lower with no O–O or metal–metal bond. A wider search can still find lower ones. A sputtered or ALD film isn't made so, and its structure may differ.", "known_errors": "At 30 sites of ten such defects in three compositions, r²SCAN's search was repeated with up to twice the starts and other random shakes. Of their 55 forms, 51 kept their energy within 0.05 eV. The other four differed by 0.3 to 0.5 eV (20 to 35% of r²SCAN's mean gap), two each way, so a search can miss a lower form. In cells four times as large, relaxed again in r²SCAN at the lower cutoff and with no new search, 55 formation energies moved by 0.13 eV, and 39 levels by 0.12 (root mean squares; both about 9% of that gap). Those of charged added O, of two holes and of two trapped electrons moved by up to 0.5. At the same structures, 16 r²SCAN levels differed in VASP by 0.04 eV, and 47 formation energies by 0.08 (root mean squares; 3 and 6% of that gap).", "lab_check": "No energy or level of this defect in an amorphous film was compared with a measurement, so those and their trends with composition are unchecked. In crystals, the enthalpies of making ZnF₂ and GaF₃ from their metals' oxides and F₂, with O₂ given off, were compared with measured ones, at 298 K and with r²SCAN's harmonic modes. HSE06's were 2.5% off (0.05 eV for each F; a root mean square), within our bar of 0.2 eV, r²SCAN's and DD-PBE0's 3%, and HISS's 6%. HSE06's gap of amorphous InGaZnO₄ is 21% under measured ones, and DD-PBE0's and HISS's are 8 to 9% over.", "cell": {"atoms": "In24 Ga24 Zn24 O96", "side_Å": 13.43, "film's_density_g/cm³": 5.24}, "site": "cell 1, site 110, an O that was chosen at random, apart from its cell's others", "cell's_gap_eV": {"r²SCAN": 1.5, "HSE06": 2.66, "DD-PBE0": 3.92, "HISS": 3.55, "HSE06, relaxed": 2.73}, "calculated_static_permittivity_in_the_correction": 10.0, "charges": [{"charge": "−1", "starting_structures": "45", "it_is": "a fluoride ion", "its_anions": [{"atom": "F", "its_metals_(and_how_many_O_each_has)": "Zn at 2.01 Å (3 O), In at 2.16 Å (4 O)", "Bader_charge_e": -0.78}], "from_the_chosen_site_Å": 3.09, "film's_change": {"furthest_move": "O by 1.37 Å", "move_over_0.5_Å": "7 O, 1 Zn and 1 Ga", "bonds_broken": "1 In–O, 3 Ga–O and 1 Zn–O", "bonds_made": "2 In–O and 2 Ga–O"}, "atoms_within_3.5_Å_xyz": "F 0.00 0.00 0.00; Zn 0.96 0.65 -1.65; In 1.08 0.38 1.83; O 1.42 2.26 -0.60; O -0.51 1.88 1.99; O 1.90 -1.01 -1.82; O 2.16 -1.30 1.26; Ga 2.16 -2.11 -0.38; Zn 0.22 3.12 0.60; O -2.08 -1.24 2.11", "its_own_atoms'_wavenumbers_cm⁻¹": [340, 282, 194], "of_which_the_images'_correction_in_r²SCAN_eV": 0.08, "to_add_for_a_free_energy_eV": {"against": "1 bar of F₂"}}], "notes": ["At charge −1, relaxing in HSE06 led to another structure, with a move of 0.6 Å, so that has no value."], "note_on_the_runs": "A run of rough relaxations has up to four, with the time of all and the steps of the longest.", "run_times": ["rough r²SCAN relaxations of a search, in our DFT code, 14 runs (168 to 169 atoms): 129 to 1,347 s each on 4 vCPUs (AMD EPYC, Intel Xeon).", "relaxations with a learned potential, and not DFT (169 atoms): 8 s on one shared H100.", "r²SCAN relaxation and single point, in our DFT code, 2 runs (168 to 169 atoms): 390 to 895 s each on 8 vCPUs (Intel Xeon).", "single points in HSE06, DD-PBE0, HISS, with the search for lower states, in our DFT code (169 atoms): 44 s on one H100.", "HSE06 relaxation and single point, in our DFT code, 2 runs (168 to 169 atoms): 22 to 28 s each on one H100.", "r²SCAN force constants by finite differences, in our DFT code, 2 runs (168 to 169 atoms): 244 to 1,008 s each on 8 vCPUs (AMD EPYC, Intel Xeon).", "the molecule F₂ in each method, with its modes, in our DFT code (2 atoms): 117 s on 8 vCPUs (AMD EPYC).", "rough r²SCAN relaxations of a search, in our DFT code (168 atoms): 51 s on 8 vCPUs (AMD EPYC).", "r²SCAN relaxation and single point, in our DFT code (168 atoms): 16 s on one H200.", "single points in HSE06, DD-PBE0, HISS, with the search for lower states, in our DFT code (168 atoms): 54 s on one H200.", "single points in r²SCAN, HSE06, DD-PBE0, HISS, with the search for lower states, in our DFT code (168 atoms): 133 s on one H200.", "single points in HSE06, with the search for lower states, in our DFT code (168 atoms): 43 s on one H200."]}